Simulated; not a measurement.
{"formula": "Na2MgI2Br2", "space_group": "Cmmm", "property": "electric field gradients and quadrupole couplings", "method": {"name": "r²SCAN+rVV10", "program": "dft", "known_error": "In our tests on 74 crystals, 83 quadrupole couplings of various elements lay typically 10% from the measured ones, and within 25% four times in five, though small ones can be far off."}, "notes": ["The gradients are for atoms at rest. Vzz is the tensor's principal value of largest size. A coupling is the size of eQVzz/h, for the isotope's tabulated quadrupole moment Q (Stone, IAEA, INDC(NDS)-0833, 2021).", "Spin–orbit coupling is left out, which can move the gradients at and beside I. In our tests it moved some heavy elements' by next to nothing, and Bi's in Bi₂Se₃ by over half.", "The remaining notes are on the crystal's structure and ground state.", "The gap of a halide in r²SCAN+rVV10 is typically 25 to 35% too narrow, by our tests.", "With spin–orbit coupling a gap in r²SCAN+rVV10 is usually too narrow, so it needn't be nearer the real one than the gap without."], "caution": "Some of these results are doubtful; see the notes after them.", "structure": {"cell": {"a": 8.278, "b": 12.478, "c": 4.144}, "sites": [["Na", "4e", 0.25, 0.25, 0], ["Mg", "2c", 0.5, 0, 0.5], ["I", "4g", 0.2501, 0, 0], ["Br", "4j", 0, 0.2821, 0.5]], "relaxed_in": "r²SCAN+rVV10", "starting_structure": "a calculated one, made by putting other elements into a structure from the Materials Project or the Crystallography Open Database and relaxing it with the learned potential PET-OMat"}, "values": {"sites": {"Na": {"Vzz_1e21_V_per_m2": 0.187, "asymmetry": 0.91, "isotope": "23Na", "quadrupole_coupling_size_MHz": 0.471, "highest_NQR_line_MHz": 0.266}, "Mg": {"Vzz_1e21_V_per_m2": -0.086, "asymmetry": 0.23, "isotope": "25Mg", "quadrupole_coupling_size_MHz": 0.416, "highest_NQR_line_MHz": 0.123}, "I": {"Vzz_1e21_V_per_m2": -7.51, "asymmetry": 0.4, "isotope": "127I", "quadrupole_coupling_size_MHz": 125, "highest_NQR_line_MHz": 36.4}, "Br": {"Vzz_1e21_V_per_m2": 5.96, "asymmetry": 0.04, "Vzz_axis": "along b (towards a neighbouring Mg)", "isotope": "79Br", "quadrupole_coupling_size_MHz": 44.5, "highest_NQR_line_MHz": 22.2}}}, "ground_state": {"method": "r²SCAN+rVV10", "program": "dft", "energy_above_hull_meV_per_atom": 24, "magnetic_order": "none"}, "notes_on_the_results": {"notes": ["By Löwdin's projections, Br's p orbital along the axis of Vzz holds 1.90 electrons, and the two across it 1.92 each on average. These counts move charge from anions to cations, so they compare only between sites with like neighbours, and to about 0.03 electron. In our tests an imbalance of under 0.2 electron followed the gradient poorly.", "Where the asymmetry is near 1, Vzz's sign and axis say little."]}, "run_times": {"this_property": ["r²SCAN+rVV10 single point with electric field gradients (7 atoms, 180 k-points): 18 s on 4 vCPUs (Intel Xeon).", "r²SCAN+rVV10 single point (7 atoms, 180 k-points): 24 s on 4 vCPUs (Intel Xeon).", "Together these used 2.8 vCPU-minutes."]}}